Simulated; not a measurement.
{"material": "amorphous Al₇₄Y₁₆B₁₀ oxynitride with 49% N", "family": "silicate glasses and oxynitrides", "design": {"base": "Al", "second": "Y", "second_percent": 16, "third": "B", "third_percent": 10, "fourth": null, "fourth_percent": 0, "nitrogen": 49}, "nominal_atomic_percent": {"Al": 33.56, "B": 4.54, "N": 26.78, "O": 27.87, "Y": 7.26}, "method": "One cell of this glass, which learned potentials quenched from the melt and DFT then relaxed. One cell's values scatter about the glass's. Springs kept the hot anions from pairing. So fast a quench leaves more disorder than a real glass has, and the composition may really crystallise or unmix. VASP then calculated the cells in r²SCAN+rVV10 at one k-point, without spin. A cell counts as relaxed if no force is over 0.15 eV/Å. A learned potential proposes how the ions follow a strain or a field, and directions in which it slides are pinned. That can leave one cell's modulus a fifth too high. The moduli are Voigt's averages, an upper bound. Neighbours are counted within 1.32 times the cation's usual distance to its three nearest anions, and their means are over the cations. The mean bond length averages each kind of bond's median. The formation energy is from the elements' crystals and molecules, whose runs had their own cutoff and k-meshes, with no correction. The electrons' responses are plain r²SCAN's. The spectrum is of independent electrons on a finer mesh, with the empty bands raised by HSE06's shift. Tauc's line is fitted where α is 30,000 to 200,000 per cm, and no gap is given where it ends well below the cells' lowest transitions. The index is at 633 nm, from ε∞ in a finite field, with that spectrum's dispersion.", "check_against_measurements": {"summary": "Against measurements on dense films and bulk glasses of oxides and oxynitrides, this method's mean error, and its root-mean-square error in a change, were: density 1% low and 5% (45 cases); Young's modulus 18% low and 21% (29 cases); index 1% high and 3% (34 cases); dielectric constant κ 3% low and 37% (76 cases); Tauc gap 13% low and 23% (31 cases, and 1 with no value). Over amorphous materials of all sorts, they were 1% high and 2% for 50 bond lengths, and 1% high and 13% for 53 coordination numbers. No formation energy or thermal conductivity was compared.", "properties": {"density": {"bar": "met", "least_change_taken_as_resolved": "12%"}, "Young's modulus": {"bar": "missed, with an error in a change of 21% (23% among films), against a bar of 11% and 64% for predicting no change", "least_change_taken_as_resolved": "26%"}, "refractive index": {"bar": "missed, with an error in a change of 4.1% among films, against a bar of 3.5% and 19% for predicting no change", "least_change_taken_as_resolved": "7%"}, "dielectric constant κ": {"bar": "missed, with an error in a change of 37% (45% among films), against a bar of 15% and 90% for predicting no change", "least_change_taken_as_resolved": "57%"}, "Tauc gap": {"bar": "missed, with an error in a change of 23%, against a bar of 9% and 39% for predicting no change", "least_change_taken_as_resolved": "26%"}, "mean bond length": {"bar": "missed, with an error in a change of 2.7% among films, against a bar of 2% and 22% for predicting no change", "least_change_taken_as_resolved": "4%"}, "mean coordination number": {"bar": "missed, with an error in a change of 13% (15% among films), against a bar of 10% and 69% for predicting no change", "least_change_taken_as_resolved": "17%"}}}, "caution": "Some of these results are doubtful; see the notes after them.", "atoms_in_the_cell": {"Al": 32, "B": 5, "N": 26, "O": 27, "Y": 7}, "density_g_per_cm3": 3.43, "youngs_modulus_gpa": 172.055, "mean_coordination": 4.318, "mean_bond_length_angstrom": 1.932, "formation_energy_ev_per_atom": -2.298, "static_dielectric_constant": 10.255, "refractive_index": 1.94, "tauc_gap_ev": 4.468, "bulk_modulus_gpa": 127.195, "shear_modulus_gpa": 67.496, "electronic_dielectric_constant": 3.649, "hse06_gap_between_levels_at_gamma_ev": 3.846, "failures": [], "structure_from_the_learned_potential": {"cubic_cell_side_angstrom": 10.423, "positions_angstrom": {"Al": [[6.434, 7.212, 5.416], [5.587, 6.719, 7.913], [9.269, 5.723, 0.083], [4.782, 3.3, 5.589], [1.314, 1.998, 5.081], [0.558, 7.773, 5.886], [4.179, 4.832, 9.287], [1.329, 3.792, 9.348], [5.231, 9.557, 9.359], [5.965, 10.336, 4.8], [7.517, 0.657, 10.235], [9.662, 2.685, 0.592], [8.538, 9.257, 4.039], [8.821, 6.647, 7.336], [5.511, 9.887, 1.913], [2.78, 3.201, 7.334], [10.359, 1.805, 7.707], [9.933, 3.887, 3.44], [8.617, 8.258, 0.436], [7.275, 7.305, 2.461], [10.313, 4.328, 6.354], [10.343, 7.531, 3.025], [7.881, 2.595, 5.548], [6.835, 4.422, 3.779], [8.025, 1.422, 2.846], [1.82, 4.304, 1.663], [5.84, 6.9, 0.427], [2.305, 9.397, 4.295], [2.148, 9.559, 10.037], [5.996, 1.367, 7.46], [3.538, 0.977, 3.645], [2.122, 5.025, 4.757]], "B": [[0.059, 9.305, 7.915], [4.314, 3.372, 2.926], [4.584, 4.546, 1.487], [3.882, 5.802, 6.668], [8.765, 5.958, 4.517]], "N": [[8.737, 1.225, 1.148], [8.238, 3.133, 3.692], [1.521, 8.433, 2.896], [9.167, 2.948, 6.846], [3.458, 4.524, 6.062], [1.71, 0.744, 3.88], [8.812, 8.499, 2.327], [1.02, 5.072, 0.174], [4.509, 5.585, 0.53], [5.538, 8.001, 1.986], [4.098, 10.074, 4.818], [9.975, 8.051, 7.434], [4.862, 6.711, 6.206], [3.132, 3.322, 9.159], [7.634, 6.65, 0.703], [0.768, 3.707, 4.78], [5.793, 0.186, 0.282], [5.395, 4.316, 2.666], [7.384, 6.223, 4.042], [7.179, 1.722, 8.77], [3.537, 3.442, 1.645], [4.071, 2.624, 4.078], [1.655, 1.758, 6.864], [6.894, 1.101, 5.896], [7.067, 8.882, 5.051], [9.15, 5.68, 5.835]], "O": [[2.542, 7.934, 0.052], [9.725, 5.767, 3.384], [3.562, 10.202, 9.206], [9.837, 8.183, 4.637], [7.18, 7.266, 7.22], [9.154, 0.469, 3.864], [6.512, 0.422, 3.096], [8.637, 4.053, 0.27], [10.112, 7.397, 0.096], [5.558, 10.028, 7.685], [1.676, 0.497, 0.553], [9.165, 5.638, 8.694], [1.463, 6.353, 5.639], [5.455, 7.796, 9.335], [0.351, 3.2, 2.004], [2.268, 5.43, 3.006], [0.117, 2.46, 9.42], [6.447, 3.854, 5.474], [8.103, 9.43, 9.65], [1.772, 9.036, 5.925], [1.122, 4.422, 7.689], [4.452, 2.169, 6.969], [1.252, 9.27, 8.575], [3.509, 6.055, 8.083], [3.92, 0.244, 2.106], [5.843, 5.047, 8.575], [9.857, 0.081, 7.639]], "Y": [[1.258, 6.783, 9.044], [3.752, 1.544, 0.283], [7.798, 9.64, 7.243], [0.343, 0.081, 2.234], [3.22, 7.251, 1.961], [3.161, 10.368, 6.957], [7.748, 3.814, 8.642]]}}, "structure_relaxed_by_dft": {"cubic_cell_side_angstrom": 10.418, "positions_angstrom": {"Al": [[6.434, 7.219, 5.416], [5.57, 6.712, 7.904], [9.281, 5.717, 0.088], [4.784, 3.288, 5.585], [1.263, 1.976, 5.082], [0.561, 7.767, 5.871], [4.176, 4.83, 9.283], [1.321, 3.791, 9.346], [5.22, 9.545, 9.355], [5.959, 10.338, 4.799], [7.518, 0.654, 10.235], [9.658, 2.68, 0.597], [8.54, 9.257, 4.041], [8.809, 6.645, 7.338], [5.511, 9.883, 1.909], [2.766, 3.204, 7.325], [10.347, 1.793, 7.714], [9.925, 3.89, 3.433], [8.627, 8.251, 0.439], [7.279, 7.304, 2.454], [10.304, 4.322, 6.36], [10.338, 7.528, 3.012], [7.873, 2.595, 5.545], [6.83, 4.429, 3.783], [8.016, 1.425, 2.855], [1.819, 4.293, 1.664], [5.847, 6.898, 0.424], [2.297, 9.401, 4.295], [2.146, 9.552, 10.03], [5.982, 1.369, 7.463], [3.534, 0.975, 3.64], [2.114, 5.016, 4.752]], "B": [[0.061, 9.291, 7.902], [4.327, 3.366, 2.924], [4.581, 4.558, 1.486], [3.87, 5.801, 6.642], [8.766, 5.971, 4.524]], "N": [[8.727, 1.225, 1.157], [8.23, 3.139, 3.692], [1.524, 8.429, 2.901], [9.167, 2.931, 6.836], [3.454, 4.515, 6.05], [1.708, 0.746, 3.872], [8.811, 8.505, 2.325], [1.009, 5.066, 0.181], [4.51, 5.591, 0.525], [5.55, 7.998, 1.986], [4.093, 10.06, 4.811], [9.967, 8.045, 7.418], [4.854, 6.708, 6.185], [3.122, 3.326, 9.153], [7.643, 6.643, 0.701], [0.757, 3.704, 4.781], [5.796, 0.181, 0.276], [5.396, 4.335, 2.667], [7.39, 6.231, 4.043], [7.167, 1.728, 8.775], [3.539, 3.442, 1.643], [4.1, 2.609, 4.068], [1.644, 1.755, 6.861], [6.877, 1.111, 5.895], [7.069, 8.887, 5.052], [9.143, 5.675, 5.841]], "O": [[2.557, 7.93, 0.056], [9.73, 5.764, 3.378], [3.56, 10.192, 9.203], [9.818, 8.157, 4.629], [7.167, 7.262, 7.218], [9.154, 0.48, 3.88], [6.514, 0.416, 3.095], [8.638, 4.051, 0.274], [10.121, 7.391, 0.106], [5.558, 10.022, 7.683], [1.666, 0.5, 0.542], [9.177, 5.637, 8.692], [1.488, 6.356, 5.644], [5.453, 7.79, 9.329], [0.351, 3.187, 2.006], [2.267, 5.415, 3.003], [0.108, 2.459, 9.418], [6.444, 3.858, 5.478], [8.117, 9.429, 9.652], [1.753, 9.048, 5.922], [1.121, 4.419, 7.687], [4.437, 2.16, 6.969], [1.254, 9.248, 8.57], [3.515, 6.065, 8.075], [3.922, 0.249, 2.1], [5.836, 5.042, 8.565], [9.849, 0.077, 7.644]], "Y": [[1.271, 6.783, 9.036], [3.752, 1.545, 0.279], [7.787, 9.635, 7.248], [0.343, 0.088, 2.227], [3.231, 7.256, 1.976], [3.163, 10.365, 6.956], [7.745, 3.815, 8.643]]}}, "notes_on_the_results": {"known_limit": "Over the 6 cells of amorphous Al₇₄Y₁₆B₁₀ oxynitride with 49% N, 5 of the 26 B atoms have only two neighbours. The learned potential's fast quench often leaves such atoms, so boron's coordination here, and the properties that depend on it, needn't be a real glass's."}, "run_times": ["melt and quench on the learned potential PET-MAD-S 1.6 (with VASP's single points, to correct its pressure), 6 runs (97 atoms): 5,941 to 8,446 s each on 4 vCPUs (AMD EPYC).", "r²SCAN+rVV10 relaxation in VASP, 6 runs (97 atoms): 271 to 492 s each on 16 vCPUs (AMD EPYC).", "r²SCAN response to a field in VASP, 4 runs (97 atoms): 723 to 1,318 s each on 16 vCPUs (AMD EPYC, Intel Xeon).", "r²SCAN+rVV10 force constants in VASP, 4 runs (97 atoms): 376 to 668 s each on 16 vCPUs (AMD EPYC, Intel Xeon).", "r²SCAN+rVV10 elastic constants in VASP, 6 runs (97 atoms): 492 to 948 s each on 16 vCPUs (AMD EPYC, Intel Xeon).", "HSE06 levels in VASP, 4 runs (97 atoms): 125 to 189 s each on 16 vCPUs (AMD EPYC, Intel Xeon).", "r²SCAN optical spectrum in VASP, 4 runs (97 atoms): 382 to 626 s each on 16 vCPUs (AMD EPYC)."]}